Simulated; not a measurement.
{"formula": "Cl", "space_group": "Cmce", "property": "band gap", "method": {"name": "HSE06, without phonons or spin–orbit coupling, but for the values that name the coupling", "program": "dft", "known_error": ""}, "structure": {"cell": {"a": 6.247, "b": 4.019, "c": 8.143}, "sites": [["Cl", "8f", 0, 0.1245, 0.1075]], "relaxed_in": "r²SCAN+rVV10", "starting_structure": "a measured one from the Crystallography Open Database"}, "values": {"band_gap_eV": 3.8, "gap_type": "direct", "valence_top_at": "Γ", "conduction_bottom_at": "Γ", "least_direct_gap_eV": 3.8, "band_gap_with_spin_orbit_eV": 3.8}, "ground_state": {"method": "r²SCAN+rVV10", "program": "dft", "energy_above_hull_meV_per_atom": 0, "band_gap_eV": 2.56, "magnetic_order": "none"}, "notes_on_the_results": {"notes": ["Spin–orbit coupling doesn't change the gap in r²SCAN on this structure, and so is taken not to change HSE06's.", "The remaining notes are on the crystal's structure and ground state.", "Its volume ends 10% smaller and its cell's b ends 10% shorter than in the measured structure from which it began. The calculation leaves out thermal and zero-point expansion.", "An estimate puts this formula's other structure higher. It rests on a stored DFT result in the DFT code's r²SCAN+rVV10."]}, "run_times": {"this_property": ["HSE06 single point with band energies (4 atoms, 108 k-points, bands at 3 k-points): 6 s on 16 vCPUs (AMD EPYC).", "r²SCAN single point, 2 runs (4 atoms): 4 s (108 k-points) and 6 s (400 k-points) on 4 vCPUs (AMD EPYC).", "r²SCAN single point with band energies, 2 runs (4 atoms, 108 k-points): 5 s (bands at 4 k-points) and 6 s (bands at 101 k-points) on 4 vCPUs (AMD EPYC).", "r²SCAN+SOC single point with band energies (4 atoms, 108 k-points, with a search for the band edges over many further k-points): 4 s on 16 vCPUs (AMD EPYC).", "Together these used 4.1 vCPU-minutes.", "Of these, the runs added for a study of the band edges with spin–orbit coupling (methods run: r²SCAN, r²SCAN+SOC) used 2.5 vCPU-minutes.", "A calculation may also rest on runs that weren't added for it."]}}